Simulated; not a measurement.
{"material": "amorphous SiO₂/largely crystalline HfO₂ with an oxide layer of 75% Dy and 25% La", "family": "dipole layers between amorphous silica and largely crystalline hafnia", "design": {"dopant": "La", "codopant": "Dy", "share": 75}, "added_cations_1e14_per_cm2": {"Dy": 5.44, "La": 1.81}, "method": "Learned potentials made this structure. NEP89 quenched the two films, and PET-MAD relaxed them, and then, with every mass set to 25 u, melted the middle of the stack at 5000 K, held it at 3200 K for 4.5 ps, cooled it to 1400 K in 9 ps and then to 100 K, and relaxed it. r²SCAN in our DFT code at 500 eV (PAW, Γ point, dipole correction) then relaxed it for up to 12 steps, towards 0.12 eV/Å. Atoms tagged 0 stayed where the potentials put them, and those tagged 2 moved as one body. The undoped stacks' and crystalline oxides' values were calculated beforehand in our DFT code, with the same PAW files. A threshold shift is the vacuum step of a blank, which is the same stack with a layer of HfO₂, less this stack's. The learned potential is poor for open 4f shells, so it melted Y in place of Dy, and only the DFT relaxation tells the two apart. There Dy is trivalent, with its 4f electrons held in the core, so their levels are left out of the gap.", "check_against_measurements": "This method missed its check: for six elements, differences between mean shifts were 0.32 V off, where 0.25 was allowed and predicting no change gives 0.44. That supports a large change's direction, and not its size. The other quantities are unchecked. Measured with Dy alone, in other stacks: about −0.25 V from a 1 nm cap, of which an unknown share reached the interface (Van Elshocht et al., Journal of Vacuum Science and Technology B 27, 209, 2009).", "limits": "There is no silicon channel, gate metal or fixed charge, and the layer was put at the interface by hand. The potentials have no explicit long-range electrostatics. PET-MAD's energies favour large dipoles more than r²SCAN's do, so it probably exaggerates differences between layers. The slab's free faces can set its gap. The melt's height is fixed by an assumed volume for each oxide, which the added thickness mostly repeats.", "note": "This is one small glass. Its step scatters from glass to glass by 0.6 to 1.2 V, depending on the layer, so only the mean of many is a prediction. A state's shares are as our DFT code divides it among the atoms, and another division would give other shares.", "caution": "Some of these results are doubtful; see the notes after them.", "zero_of_the_shifts": "The blank only adds HfO₂ to HfO₂, which should shift nothing, yet its vacuum step lies 0.26 ± 0.05 V from that of the stack with no layer, for an unknown cause. So the zero of these shifts is unsure by about that much, and those from the blank were mostly more negative than the measured ones.", "threshold_shift_of_all_cells_V": {"mean": -0.403, "standard_error": 0.076, "cells": 128, "mean_from_the_stack_with_no_layer": -0.138}, "r2SCAN": {"vacuum_step_hafnia_less_silica_eV": -1.673, "slab_gap_eV": 3.903, "highest_filled_state_shares": {"O": 0.94, "Si": 0.04, "Hf": 0.0, "Dy": 0.02, "La": 0.0}, "lowest_empty_state_shares": {"O": 0.46, "Si": 0.0, "Hf": 0.52, "Dy": 0.01, "La": 0.01}, "threshold_shift_V": -0.103, "largest_force_left_eV_per_angstrom": 0.161, "dopants": {"Dy": {"effective_coordination_number": 5.53, "oxygen_bond_angstrom": 2.274, "share_of_its_oxygens_on_Si": 0.47, "share_of_its_oxygens_on_Hf": 0.69}, "La": {"effective_coordination_number": 4.46, "oxygen_bond_angstrom": 2.378, "share_of_its_oxygens_on_Si": 0.7, "share_of_its_oxygens_on_Hf": 0.4}}, "Si_O_Si_bridges": 38, "oxygens_on_one_Si": 20, "O_O_bonds": 0}, "structure_from_the_learned_potentials": {"cell_angstrom": [10.5, 10.5, 30.0], "elements": "O O Si O Si Si Si O O O O Si O O O O O O O Si O Si O Si O Si Si O O Si O Si O O O O O Si O O Si O Si Si O O Si O O O O Si Si O O O Si O Si O O O O O O O O Si O Si Si O O O O O Hf O O Hf Hf Hf O O Hf O O O O O Hf O O Hf Hf Hf Hf O O O O O Hf O Hf O O O Hf O O O O O O O Hf Hf Hf Hf Hf O Hf Hf O O O O O O Hf O O Hf O O O Hf O O Hf O O O O Dy La O O O O La O Dy Dy O O O Dy Dy O O Dy O", "tags": "10101110010010010110101010010010010000111011101000000100111001110110001011212111111121122221121212111121122121122222111111212111111121111221111111111111111111111111", "positions_angstrom": [[3.518, 1.314, 10.257], [4.858, 1.587, 7.888], [5.064, 6.917, 9.761], [4.294, 5.002, 6.967], [9.365, 4.67, 12.533], [3.322, 1.493, 11.86], [2.884, 7.367, 14.937], [9.667, 4.363, 6.371], [8.791, 8.791, 8.514], [2.174, 2.591, 12.151], [9.619, 6.216, 8.034], [8.195, 3.984, 6.992], [4.447, 6.149, 11.032], [8.882, 0.385, 5.42], [7.023, 5.058, 6.636], [9.439, 4.017, 11.021], [2.601, 3.229, 6.155], [4.755, 1.937, 12.467], [7.653, 2.1, 10.679], [2.325, 1.642, 6.256], [10.062, 2.397, 19.165], [7.65, 1.052, 6.266], [4.673, 9.422, 11.732], [9.894, 7.629, 8.771], [9.546, 0.288, 16.671], [5.708, 5.776, 7.223], [1.197, 8.036, 6.495], [0.09, 8.971, 12.567], [0.794, 8.129, 8.092], [0.125, 5.529, 6.94], [6.176, 8.0, 10.292], [8.999, 10.402, 8.52], [2.305, 1.253, 7.859], [3.262, 7.999, 13.457], [0.942, 1.291, 5.513], [7.701, 0.554, 7.818], [5.988, 5.991, 8.811], [3.509, 1.893, 8.766], [7.256, 10.075, 11.565], [1.318, 1.663, 15.568], [3.191, 9.128, 12.246], [0.524, 9.231, 5.642], [6.194, 8.867, 11.661], [5.208, 1.674, 14.021], [1.079, 6.588, 12.291], [8.339, 3.732, 8.588], [9.214, 9.198, 16.616], [3.242, 3.494, 8.775], [4.696, 9.592, 7.332], [5.389, 7.23, 6.562], [7.774, 2.646, 6.213], [4.857, 0.524, 6.63], [4.173, 8.086, 7.239], [6.911, 4.575, 10.79], [3.883, 7.493, 8.733], [3.593, 0.827, 5.647], [8.042, 3.625, 10.212], [3.233, 8.659, 15.877], [0.758, 7.972, 11.5], [1.544, 5.079, 7.6], [6.196, 0.616, 5.732], [6.434, 7.864, 12.933], [0.248, 4.172, 13.253], [10.246, 7.55, 10.317], [0.556, 6.672, 5.874], [9.309, 0.307, 10.063], [2.228, 8.576, 11.07], [10.387, 0.167, 6.0], [2.803, 8.039, 6.379], [2.924, 4.26, 7.37], [8.339, 0.769, 11.301], [10.269, 0.291, 7.61], [4.888, 2.817, 21.206], [8.369, 1.131, 21.742], [5.976, 4.605, 22.757], [2.37, 1.111, 20.269], [1.701, 6.352, 23.733], [4.937, 6.352, 21.288], [7.481, 3.935, 17.468], [1.527, 6.262, 19.992], [8.248, 4.299, 15.531], [3.251, 8.157, 17.856], [3.956, 2.182, 14.936], [8.408, 8.242, 21.778], [9.386, 1.103, 23.511], [1.825, 2.612, 17.965], [4.428, 4.639, 13.385], [5.974, 1.105, 22.764], [8.172, 2.853, 23.858], [3.03, 8.103, 23.695], [6.864, 6.358, 22.138], [9.172, 6.064, 15.535], [2.701, 0.157, 12.632], [1.701, 9.849, 23.737], [3.99, 8.087, 21.873], [6.864, 2.854, 22.139], [1.615, 3.032, 19.91], [8.17, 6.347, 23.854], [10.074, 10.108, 19.642], [7.659, 6.489, 20.174], [1.422, 6.694, 15.07], [6.519, 10.126, 16.344], [9.388, 4.604, 23.498], [7.374, 9.812, 20.081], [6.147, 2.709, 18.345], [3.026, 1.101, 23.684], [10.449, 2.845, 22.795], [7.528, 1.219, 18.143], [6.864, 9.855, 22.142], [8.36, 4.529, 21.767], [2.468, 6.361, 21.861], [8.169, 9.849, 23.864], [10.448, 6.351, 22.798], [10.448, 9.849, 22.806], [5.973, 8.105, 22.765], [0.661, 4.598, 24.571], [3.961, 4.6, 21.838], [3.89, 1.107, 21.826], [0.24, 6.198, 16.845], [0.0, 2.191, 16.933], [4.853, 4.35, 15.306], [6.508, 5.42, 15.129], [9.386, 8.103, 23.507], [8.957, 8.053, 19.765], [3.028, 4.605, 23.683], [2.991, 8.068, 19.938], [10.193, 4.224, 16.978], [2.46, 9.734, 21.891], [2.324, 9.885, 18.147], [7.265, 2.892, 20.077], [6.304, 9.936, 18.253], [4.893, 9.871, 21.256], [0.661, 1.103, 24.58], [8.711, 1.053, 19.747], [0.436, 7.933, 20.425], [2.014, 6.516, 17.978], [0.39, 4.636, 20.278], [1.7, 2.85, 23.731], [0.66, 8.098, 24.578], [5.212, 8.282, 17.88], [1.549, 9.732, 20.014], [2.944, 4.597, 19.969], [4.97, 0.971, 18.351], [2.463, 2.936, 21.895], [8.494, 8.975, 15.123], [9.951, 7.49, 13.971], [2.612, 4.963, 11.967], [3.986, 6.29, 15.495], [8.246, 8.758, 17.887], [9.064, 1.061, 12.747], [5.822, 0.184, 14.055], [5.939, 8.274, 15.214], [9.842, 6.47, 18.648], [8.799, 4.621, 19.497], [0.486, 2.032, 13.544], [9.243, 2.48, 15.294], [8.123, 4.078, 13.439], [10.5, 8.243, 16.593], [7.884, 0.758, 14.833], [3.251, 1.458, 16.883], [8.876, 6.224, 12.572], [4.65, 3.447, 17.187], [6.42, 5.542, 12.556], [6.37, 2.639, 14.743]]}, "structure_after_r2SCAN": {"cell_angstrom": [10.5, 10.5, 30.0], "elements": "O O Si O Si Si Si O O O O Si O O O O O O O Si O Si O Si O Si Si O O Si O Si O O O O O Si O O Si O Si Si O O Si O O O O Si Si O O O Si O Si O O O O O O O O Si O Si Si O O O O O Hf O O Hf Hf Hf O O Hf O O O O O Hf O O Hf Hf Hf Hf O O O O O Hf O Hf O O O Hf O O O O O O O Hf Hf Hf Hf Hf O Hf Hf O O O O O O Hf O O Hf O O O Hf O O Hf O O O O Dy La O O O O La O Dy Dy O O O Dy Dy O O Dy O", "tags": "10101110010010010110101010010010010000111011101000000100111001110110001011212111111121122221121212111121122121122222111111212111111121111221111111111111111111111111", "positions_angstrom": [[3.419, 1.252, 10.212], [4.858, 1.587, 7.888], [5.099, 6.971, 9.732], [4.294, 5.002, 6.967], [9.196, 4.774, 12.574], [3.058, 1.458, 11.775], [2.356, 7.386, 14.754], [9.667, 4.363, 6.371], [8.791, 8.791, 8.514], [1.867, 2.523, 11.98], [9.619, 6.216, 8.034], [8.195, 3.984, 6.992], [4.486, 6.254, 11.02], [8.882, 0.385, 5.42], [7.023, 5.058, 6.636], [9.307, 4.028, 11.099], [2.601, 3.229, 6.155], [4.437, 2.034, 12.383], [7.544, 2.136, 10.623], [2.325, 1.642, 6.256], [9.58, 2.749, 19.11], [7.65, 1.052, 6.266], [4.564, 9.364, 11.702], [9.894, 7.629, 8.771], [9.1, 0.634, 16.699], [5.708, 5.776, 7.223], [1.197, 8.036, 6.495], [0.164, 8.764, 12.593], [0.794, 8.129, 8.092], [0.125, 5.529, 6.94], [6.192, 8.068, 10.256], [8.999, 10.402, 8.52], [2.305, 1.253, 7.859], [3.052, 8.054, 13.403], [0.942, 1.291, 5.513], [7.701, 0.554, 7.818], [5.988, 5.991, 8.811], [3.509, 1.893, 8.766], [7.13, 10.167, 11.546], [0.888, 1.912, 15.596], [3.043, 9.101, 12.132], [0.524, 9.231, 5.642], [6.12, 8.922, 11.633], [4.812, 1.783, 13.95], [1.249, 6.338, 11.997], [8.339, 3.732, 8.588], [8.763, 9.553, 16.632], [3.242, 3.494, 8.775], [4.696, 9.592, 7.332], [5.389, 7.23, 6.562], [7.774, 2.646, 6.213], [4.857, 0.524, 6.63], [4.173, 8.086, 7.239], [6.812, 4.605, 10.776], [3.883, 7.493, 8.733], [3.593, 0.827, 5.647], [7.955, 3.67, 10.208], [2.851, 8.575, 15.784], [0.761, 7.779, 11.474], [1.544, 5.079, 7.6], [6.196, 0.616, 5.732], [6.446, 7.992, 12.947], [-0.019, 4.231, 13.395], [10.173, 7.503, 10.318], [0.556, 6.672, 5.874], [9.242, 0.333, 10.076], [2.136, 8.528, 10.939], [10.387, 0.167, 6.0], [2.803, 8.039, 6.379], [2.924, 4.26, 7.37], [8.234, 0.833, 11.272], [10.269, 0.291, 7.61], [4.369, 3.192, 21.136], [7.862, 1.497, 21.677], [5.451, 4.973, 22.684], [1.882, 1.467, 20.174], [1.176, 6.72, 23.661], [4.419, 6.721, 21.214], [7.012, 4.303, 17.475], [0.988, 6.618, 19.908], [7.835, 4.635, 15.552], [2.756, 8.485, 17.788], [3.514, 2.238, 14.82], [7.888, 8.608, 21.711], [8.862, 1.471, 23.439], [1.378, 3.011, 17.916], [4.293, 4.626, 13.156], [5.45, 1.473, 22.692], [7.648, 3.221, 23.786], [2.506, 8.471, 23.622], [6.339, 6.726, 22.066], [8.646, 6.453, 15.506], [2.538, 0.11, 12.537], [1.177, 10.217, 23.665], [3.46, 8.45, 21.805], [6.34, 3.222, 22.066], [1.109, 3.398, 19.846], [7.646, 6.715, 23.781], [9.594, 10.477, 19.589], [7.154, 6.856, 20.113], [0.783, 7.06, 14.913], [5.997, 10.51, 16.295], [8.863, 4.971, 23.426], [6.872, 10.197, 20.029], [5.674, 3.027, 18.29], [2.502, 1.469, 23.612], [9.925, 3.213, 22.723], [7.042, 1.569, 18.064], [6.34, 10.223, 22.069], [7.834, 4.895, 21.698], [1.944, 6.725, 21.794], [7.645, 10.217, 23.792], [9.924, 6.719, 22.725], [9.924, 10.217, 22.734], [5.449, 8.473, 22.693], [0.137, 4.966, 24.499], [3.434, 4.976, 21.771], [3.371, 1.474, 21.755], [-0.236, 6.563, 16.751], [-0.448, 2.532, 16.906], [4.398, 4.477, 15.12], [6.036, 5.578, 15.057], [8.862, 8.471, 23.435], [8.481, 8.406, 19.712], [2.504, 4.973, 23.611], [2.479, 8.42, 19.867], [9.707, 4.592, 16.935], [1.933, 10.105, 21.815], [1.875, 10.236, 18.028], [6.777, 3.221, 20.025], [5.804, 10.272, 18.201], [4.371, 10.231, 21.195], [0.136, 1.471, 24.508], [8.212, 1.41, 19.679], [-0.058, 8.309, 20.388], [1.518, 6.849, 17.907], [-0.124, 4.988, 20.236], [1.176, 3.218, 23.659], [0.135, 8.466, 24.506], [4.712, 8.64, 17.812], [1.067, 10.097, 19.914], [2.428, 4.968, 19.906], [4.486, 1.296, 18.406], [1.948, 3.288, 21.83], [8.03, 9.357, 15.147], [9.24, 7.882, 13.872], [2.69, 4.81, 11.526], [3.195, 6.084, 15.218], [7.747, 9.118, 17.859], [8.891, 1.133, 12.756], [5.453, 0.295, 13.939], [5.428, 8.69, 15.095], [9.382, 6.822, 18.62], [8.297, 4.984, 19.42], [0.283, 2.163, 13.504], [8.757, 2.793, 15.362], [7.862, 4.324, 13.462], [10.041, 8.604, 16.648], [7.509, 1.082, 14.81], [2.8, 1.778, 16.887], [8.815, 6.343, 12.47], [4.212, 3.622, 17.03], [6.22, 5.634, 12.519], [5.955, 2.751, 14.648]]}, "notes_on_the_results": {"known_limit": "Where our DFT code holds a lanthanide's 4f shell in the core, it uses pslibrary's PAW files with an added f projector. That projector was set by agreement with VASP, so a repeat in VASP isn't wholly independent. "}, "run_times": ["melt and quench of 2 cells with the learned potential PET-MAD, 64 runs (164 atoms): 2,496 to 7,906 s each on 4 vCPUs (AMD EPYC, Intel Xeon).", "r²SCAN relaxation in our DFT code, 128 runs (164 atoms): 144 to 1,318 s each on 16 vCPUs (AMD EPYC, Intel Xeon).", "HSE06 single point in our DFT code, 4 runs (164 atoms): 440 to 667 s each on 16 vCPUs (AMD EPYC)."]}